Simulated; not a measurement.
{"formula": "C12H13N5O2S", "space_group": "P-1", "property": "refractive index and optical absorption", "method": {"name": "r²SCAN+rVV10 by independent particles, moved to HSE06's gap, without excitons, local fields, phonons or spin–orbit coupling", "program": "dft", "known_error": "In our tests on three crystals of molecules or rare-gas atoms the refractive index was 6 to 9% too high, partly because their relaxed cells are denser than the measured ones."}, "notes": ["Local fields, which are strong in a molecule or a molecular ion, would lower the index most along its bonds, and can halve the birefringence, though they hardly changed a carbonate's.", "The onsets rest on HSE06's gap, which is too narrow in such crystals, and leave out excitons, which lower a real edge and so take back much of that error, or reverse it. In our two tests, that gap lay 0.3 and 0.4 eV above the measured edge of absorption.", "Coordinates of k are in the reciprocal axes of the conventional cell.", "The remaining notes are on the crystal's structure and ground state.", "In a crystal of molecules, the gap in r²SCAN+rVV10 was typically 35 to 45% narrower than by G₀W₀ in our tests."], "structure": {"cell": {"a": 5.696, "b": 9.569, "c": 12.122, "alpha": 90.76, "beta": 91.58, "gamma": 102.55}, "sites": [["C", "2i", 0.0414, 0.0803, 0.1559], ["C", "2i", 0.0276, 0.9583, 0.737], ["C", "2i", 0.0764, 0.9418, 0.3184], ["C", "2i", 0.0861, 0.484, 0.2336], ["C", "2i", 0.1466, 0.4221, 0.897], ["C", "2i", 0.2109, 0.0189, 0.1052], ["C", "2i", 0.207, 0.8946, 0.6839], ["C", "2i", 0.2444, 0.88, 0.2668], ["C", "2i", 0.2603, 0.3831, 0.3942], ["C", "2i", 0.3119, 0.9184, 0.16], ["C", "2i", 0.3049, 0.3156, 0.8981], ["C", "2i", 0.4519, 0.7638, 0.6553], ["H", "2i", -0.0199, 0.3832, 0.9399], ["H", "2i", 0.0273, 0.9142, 0.4023], ["H", "2i", 0.0188, 0.5134, 0.3963], ["H", "2i", 0.0382, 0.8413, 0.8863], ["H", "2i", 0.2366, 0.5256, 0.9332], ["H", "2i", 0.2633, 0.0485, 0.0221], ["H", "2i", 0.2085, 0.2131, 0.8626], ["H", "2i", 0.3251, 0.8031, 0.3106], ["H", "2i", 0.3581, 0.3002, 0.9835], ["H", "2i", 0.3974, 0.3636, 0.2451], ["H", "2i", 0.445, 0.8718, 0.12], ["H", "2i", 0.4312, 0.1293, 0.4943], ["H", "2i", 0.467, 0.3547, 0.852], ["O", "2i", 0.0866, 0.4447, 0.7822], ["O", "2i", 0.1961, 0.4398, 0.1605], ["N", "2i", 0.1262, 0.4701, 0.3453], ["N", "2i", 0.2961, 0.7866, 0.7288], ["N", "2i", 0.3, 0.9381, 0.5875], ["N", "2i", 0.4065, 0.3331, 0.3257], ["N", "2i", 0.4538, 0.8511, 0.5694], ["S", "2i", 0.2339, 0.3484, 0.5282]], "relaxed_in": "r²SCAN+rVV10", "starting_structure": "a measured one from the Crystallography Open Database"}, "values": {"refractive_index_at_long_wavelengths": 1.8, "electronic_permittivity": 3.23, "refractive_index_at_589_nm": 1.85, "refractive_index_at_589_nm_by_polarisation": {"at 52° from b": 1.53, "at 38° from c": 1.94, "at 41° from a": 2.06}, "birefringence_at_long_wavelengths": 0.457, "birefringence_at_589_nm": 0.53, "abbe_number": 18, "onset_of_direct_absorption_at_1_per_μm_eV": 3.93, "onset_above_band_gap_eV": 0.01, "onset_of_direct_absorption_at_10_per_μm_eV": 4.01, "direct_absorption_at_589_nm_per_μm": 0, "efficiency_of_an_ideal_solar_cell_0.5_μm_thick_by_direct_absorption_percent": 0.1}, "ground_state": {"method": "r²SCAN+rVV10", "program": "dft", "energy_above_hull_meV_per_atom": 192, "magnetic_order": "none"}, "notes_on_the_results": {"notes": ["Every transition is moved up by 0.74 eV, which makes the least direct gap 3.93 eV, as in HSE06. That is also its band gap.", "The transition across r²SCAN+rVV10's least direct gap, at the zone-boundary point k = (0, 0.5, −0.5), is weak: its Kane energy 2|p|²/m is 0.36 eV, as a mean over polarisations. The first transition at that point whose mean Kane energy is 1 eV or more lies 0.69 eV higher. But absorption is strong just above that gap, so the transition across the least direct gap doesn't describe the edge.", "Some polarisation reaches 1 per μm at 3.93 eV, and at 4.50 eV all of them do, a spread of 0.57 eV. The first polarisation lies at 39° from a and the last at 43° from a, 82° apart.", "Up to 11 eV, the mean ε₂, smoothed by 0.1 eV, has 6 peaks, of which the lowest in energy and the most prominent are 1.1 at 4.2 eV, 6.3 at 4.7 eV, 3.6 at 5.3 eV and 2.8 at 6.1 eV."]}, "run_times": {"this_property": ["HSE06 single point with band energies (66 atoms, 12 k-points, bands at 5 k-points): 66 s on 32 vCPUs (Intel Xeon).", "r²SCAN+rVV10 single point with independent-particle optics (66 atoms, 30 k-points, 262 bands, k·p interpolation between the k-points): 1.8 min on 16 vCPUs (Intel Xeon).", "r²SCAN+rVV10 single point with independent-particle optics (66 atoms, 30 k-points, 1 k-point for the optics, 92 empty bands): 68 s on 16 vCPUs (Intel Xeon).", "Together these used 82 vCPU-minutes."]}}